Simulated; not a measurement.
{"material": "amorphous SiO₂/largely crystalline HfO₂ with an oxide layer of Ra, at 3.6×10¹⁴ cations/cm²", "family": "thinner and thicker dipole layers between amorphous silica and largely crystalline hafnia", "design": {"dopant": "Ra", "codopant": null, "share": 50, "cations": 4}, "added_cations_1e14_per_cm2": {"Ra": 3.63}, "method": "Learned potentials made this structure. NEP89 quenched the two films, and PET-MAD relaxed them, and then, with every mass set to 25 u, melted the middle of the stack at 5000 K, held it at 3200 K for 4.5 ps, cooled it to 1400 K in 9 ps and then to 100 K, and relaxed it. r²SCAN at 500 eV (PAW, Γ point, dipole correction) then relaxed it for up to 12 steps, towards 0.12 eV/Å. Atoms tagged 0 stayed where the potentials put them, and those tagged 2 moved as one body. The undoped stacks' and crystalline oxides' values were calculated beforehand in the DFT code, with the same PAW files. A threshold shift is the vacuum step of a blank, which is the same stack with a layer of HfO₂, less this stack's. The blank's layer has as many cations as this one. What HSE06 adds to the blank is taken from a blank with eight. No cell was tested for whether bonds still join the silica to the hafnia.", "check_against_measurements": "At this dose the method failed its check. With La, Al and Y, mean shifts from the blank were 0.165 V off, where predicting no shift gives 0.166, though the three came out in the measured order. From the stack with no layer, which wasn't the check's zero, they were 0.05 V off. The measured values were interpolated or scaled from other doses, and the other elements and quantities are unchecked at this one. No measured shift was compared for Ra.", "limits": "There is no silicon channel, gate metal or fixed charge, and the layer was put at the interface by hand. The potentials have no explicit long-range electrostatics. PET-MAD's energies favour large dipoles more than r²SCAN's do, so it probably exaggerates differences between layers. The slab's free faces can set its gap. The melt's height is fixed by an assumed volume for each oxide, which the added thickness mostly repeats.", "note": "This is one small glass. Its step scatters from glass to glass by 0.6 to 1.2 V, depending on the layer, so only the mean of many is a prediction. A state's shares are as the DFT code divides it among the atoms, and another division would give other shares.", "zero_of_the_shifts": "The blank only adds HfO₂ to HfO₂, which should shift nothing, yet its vacuum step lies 0.21 ± 0.05 V from that of the stack with no layer, for an unknown cause. So the zero of these shifts is unsure by about that much, and those from the blank were mostly more negative than the measured ones.", "threshold_shift_of_all_cells_V": {"mean": -0.875, "standard_error": 0.082, "cells": 128, "mean_from_the_stack_with_no_layer": -0.662}, "r2SCAN": {"vacuum_step_hafnia_less_silica_eV": 0.037, "slab_gap_eV": 3.941, "highest_filled_state_shares": {"O": 0.93, "Si": 0.0, "Hf": 0.05, "Ra": 0.01}, "lowest_empty_state_shares": {"O": 0.65, "Si": 0.18, "Hf": 0.12, "Ra": 0.04}, "threshold_shift_V": -1.308, "largest_force_left_eV_per_angstrom": 0.12, "dopants": {"Ra": {"effective_coordination_number": 6.44, "oxygen_bond_angstrom": 2.827, "share_of_its_oxygens_on_Si": 0.38, "share_of_its_oxygens_on_Hf": 0.85}}, "Si_O_Si_bridges": 44, "oxygens_on_one_Si": 9, "O_O_bonds": 0}, "structure_from_the_learned_potentials": {"cell_angstrom": [10.5, 10.5, 28.0], "elements": "O Si O O O Si Si Si Si O O Si O O O O Si O O O O O O Si O Si O O O O O Si O O O O Si O O Si O O Si O Si Si O O O Si Si Si Si O Si Si O Si O O O Si Si O O O O O O O O O O Hf O O O Hf Hf Hf O O O Hf O O O O Hf Hf Hf Hf O Hf Hf O O O O O Hf Hf O O O Hf Hf Hf O O O O O O O Hf O O O O O O O Hf O O Hf Hf Hf O O Hf O O O O Hf O O O O O O Hf Ra O Ra O O Ra Ra O", "tags": "10011101111111000001100011010111011110101011100001010001110100000111000122221112212121111111212211222121222122221112111221121212211122112211221211111111", "positions_angstrom": [[1.111, 9.024, 9.28], [4.524, 10.298, 5.697], [1.972, 4.996, 6.243], [3.168, 10.494, 9.648], [1.733, 5.138, 11.268], [3.074, 4.332, 11.625], [3.104, 3.962, 6.813], [0.216, 5.704, 11.434], [5.799, 9.743, 11.093], [0.804, 0.643, 10.754], [10.224, 7.856, 14.566], [9.093, 10.472, 13.387], [2.879, 2.74, 11.81], [7.524, 3.219, 10.438], [4.598, 0.019, 7.335], [3.506, 0.895, 5.034], [0.924, 6.164, 6.708], [7.426, 4.479, 6.09], [9.435, 8.549, 8.407], [2.214, 0.24, 13.671], [6.502, 0.747, 10.959], [1.912, 10.171, 6.639], [0.801, 6.593, 8.277], [9.848, 1.529, 6.041], [10.217, 10.37, 14.563], [9.265, 6.577, 14.057], [3.828, 8.836, 5.473], [9.05, 1.236, 12.303], [4.62, 3.964, 6.146], [3.778, 4.783, 13.057], [4.244, 4.816, 10.556], [0.146, 7.764, 9.15], [3.237, 8.404, 7.991], [5.696, 3.022, 12.269], [8.294, 6.918, 12.785], [6.024, 5.835, 12.464], [1.841, 9.917, 10.372], [7.57, 10.186, 7.29], [9.682, 4.582, 10.879], [2.565, 8.672, 6.517], [9.76, 9.512, 12.14], [9.697, 3.078, 6.448], [6.226, 2.354, 10.833], [6.584, 8.345, 11.557], [7.126, 6.783, 11.71], [2.15, 1.126, 5.917], [9.974, 0.565, 7.354], [9.91, 5.659, 6.324], [6.497, 2.114, 6.677], [4.654, 4.071, 9.172], [7.138, 0.727, 6.107], [9.744, 0.341, 11.081], [8.919, 4.444, 6.796], [8.658, 4.427, 8.414], [4.135, 9.626, 8.62], [8.328, 4.562, 9.984], [5.366, 9.265, 9.595], [5.41, 4.458, 13.103], [6.092, 4.233, 8.292], [2.1, 8.967, 11.64], [2.488, 2.455, 6.813], [8.942, 10.105, 8.172], [6.124, 3.7, 6.749], [1.508, 7.546, 6.034], [8.492, 1.073, 5.262], [7.523, 5.964, 10.358], [8.883, 0.189, 9.722], [10.39, 7.066, 10.586], [3.309, 4.565, 8.278], [6.03, 0.002, 5.161], [0.724, 1.404, 5.184], [5.006, 2.552, 9.747], [3.66, 2.885, 21.148], [5.41, 4.002, 21.43], [0.164, 5.412, 20.948], [5.404, 5.372, 22.898], [1.035, 1.537, 18.076], [5.597, 10.478, 17.776], [7.18, 2.678, 18.75], [7.163, 1.418, 22.539], [7.161, 0.162, 20.957], [9.051, 9.071, 19.405], [1.909, 0.122, 22.911], [8.876, 9.022, 15.792], [7.158, 8.136, 21.14], [5.637, 8.964, 19.239], [1.634, 6.744, 17.7], [9.255, 5.21, 14.936], [1.256, 8.958, 13.433], [5.359, 2.892, 16.049], [8.312, 5.458, 16.777], [3.839, 2.718, 18.825], [3.649, 5.412, 20.948], [10.366, 0.13, 18.85], [8.914, 4.0, 21.432], [8.907, 5.375, 22.9], [1.505, 9.247, 19.268], [5.381, 3.939, 19.325], [8.916, 0.123, 22.909], [5.411, 0.123, 22.912], [5.408, 9.253, 21.439], [0.331, 7.635, 18.755], [3.658, 0.161, 20.955], [7.06, 3.913, 17.091], [0.163, 2.885, 21.15], [3.654, 6.664, 22.533], [1.911, 4.003, 21.436], [0.057, 3.255, 18.657], [0.162, 0.163, 20.951], [0.157, 8.137, 21.143], [5.414, 2.565, 22.959], [1.903, 7.816, 22.963], [2.514, 7.954, 14.458], [9.107, 6.803, 18.127], [5.558, 1.473, 19.263], [3.662, 1.416, 22.539], [10.167, 4.355, 17.134], [8.762, 3.966, 19.361], [6.63, 6.553, 17.636], [1.913, 2.565, 22.966], [5.409, 7.813, 22.961], [4.551, 9.247, 16.632], [6.634, 1.519, 16.913], [7.156, 6.666, 22.528], [1.992, 3.728, 19.285], [7.153, 5.411, 20.944], [3.674, 1.249, 12.908], [8.909, 9.253, 21.435], [0.163, 1.414, 22.539], [4.039, 1.369, 17.317], [5.84, 4.307, 14.625], [7.372, 7.968, 18.761], [7.165, 2.886, 21.145], [8.904, 7.815, 22.96], [10.343, 9.225, 17.252], [8.989, 1.576, 18.704], [1.907, 9.253, 21.436], [3.656, 8.136, 21.149], [4.394, 1.884, 14.566], [4.732, 10.089, 12.271], [1.907, 5.373, 22.91], [8.912, 2.566, 22.966], [8.053, 7.22, 15.382], [0.157, 6.667, 22.533], [5.268, 8.102, 14.496], [3.985, 3.895, 17.101], [4.138, 6.495, 18.578], [7.81, 9.913, 14.177], [7.418, 9.319, 17.229], [1.638, 5.337, 15.438], [2.27, 10.318, 16.345], [0.102, 6.04, 13.006]]}, "structure_after_r2SCAN": {"cell_angstrom": [10.5, 10.5, 28.0], "elements": "O Si O O O Si Si Si Si O O Si O O O O Si O O O O O O Si O Si O O O O O Si O O O O Si O O Si O O Si O Si Si O O O Si Si Si Si O Si Si O Si O O O Si Si O O O O O O O O O O Hf O O O Hf Hf Hf O O O Hf O O O O Hf Hf Hf Hf O Hf Hf O O O O O Hf Hf O O O Hf Hf Hf O O O O O O O Hf O O O O O O O Hf O O Hf Hf Hf O O Hf O O O O Hf O O O O O O Hf Ra O Ra O O Ra Ra O", "tags": "10011101111111000001100011010111011110101011100001010001110100000111000122221112212121111111212211222121222122221112111221121212211122112211221211111111", "positions_angstrom": [[1.119, 9.053, 9.232], [4.524, 10.298, 5.697], [1.972, 4.996, 6.243], [3.162, 10.529, 9.591], [1.777, 5.239, 11.23], [3.105, 4.418, 11.595], [3.104, 3.962, 6.813], [0.255, 5.766, 11.441], [5.84, 9.816, 11.078], [0.808, 0.7, 10.663], [10.335, 7.99, 14.511], [9.17, 10.604, 13.348], [2.906, 2.829, 11.744], [7.55, 3.296, 10.434], [4.598, 0.019, 7.335], [3.506, 0.895, 5.034], [0.924, 6.164, 6.708], [7.426, 4.479, 6.09], [9.435, 8.549, 8.407], [2.294, 0.414, 13.55], [6.548, 0.818, 10.903], [1.912, 10.171, 6.639], [0.801, 6.593, 8.277], [9.848, 1.529, 6.041], [10.328, 10.524, 14.488], [9.325, 6.712, 14.068], [3.828, 8.836, 5.473], [9.106, 1.348, 12.24], [4.62, 3.964, 6.146], [3.813, 4.864, 13.018], [4.284, 4.887, 10.521], [0.163, 7.786, 9.149], [3.237, 8.404, 7.991], [5.711, 3.107, 12.224], [8.314, 7.0, 12.802], [6.027, 5.953, 12.362], [1.838, 9.961, 10.331], [7.57, 10.186, 7.29], [9.744, 4.626, 10.858], [2.565, 8.672, 6.517], [9.772, 9.604, 12.102], [9.697, 3.078, 6.448], [6.257, 2.42, 10.809], [6.675, 8.45, 11.519], [7.184, 6.879, 11.688], [2.15, 1.126, 5.917], [9.974, 0.565, 7.354], [9.91, 5.659, 6.324], [6.497, 2.114, 6.677], [4.658, 4.091, 9.17], [7.138, 0.727, 6.107], [9.76, 0.408, 11.038], [8.919, 4.444, 6.796], [8.658, 4.427, 8.414], [4.135, 9.626, 8.62], [8.375, 4.626, 9.992], [5.364, 9.294, 9.598], [5.448, 4.58, 13.033], [6.092, 4.233, 8.292], [2.108, 9.015, 11.589], [2.488, 2.455, 6.813], [8.942, 10.105, 8.172], [6.124, 3.7, 6.749], [1.508, 7.546, 6.034], [8.492, 1.073, 5.262], [7.611, 6.051, 10.338], [8.876, 0.219, 9.695], [10.403, 7.116, 10.584], [3.309, 4.565, 8.278], [6.03, 0.002, 5.161], [0.724, 1.404, 5.184], [5.014, 2.578, 9.738], [3.847, 3.391, 21.082], [5.597, 4.508, 21.363], [0.35, 5.918, 20.881], [5.59, 5.879, 22.832], [1.187, 1.982, 17.974], [5.763, 10.831, 17.713], [7.356, 3.08, 18.729], [7.35, 1.925, 22.473], [7.347, 0.668, 20.891], [9.218, 9.534, 19.346], [2.096, 0.629, 22.845], [9.052, 9.217, 15.795], [7.344, 8.642, 21.074], [5.83, 9.38, 19.2], [1.793, 7.175, 17.672], [9.302, 5.366, 14.968], [1.372, 9.102, 13.431], [5.49, 3.128, 16.003], [8.493, 5.745, 16.841], [4.028, 3.156, 18.776], [3.835, 5.919, 20.882], [10.552, 0.563, 18.763], [9.1, 4.507, 21.366], [9.093, 5.882, 22.833], [1.68, 9.732, 19.204], [5.554, 4.382, 19.275], [9.102, 0.629, 22.843], [5.597, 0.63, 22.846], [5.594, 9.76, 21.373], [0.525, 8.092, 18.698], [3.844, 0.667, 20.889], [7.202, 4.22, 17.04], [0.349, 3.392, 21.084], [3.84, 7.17, 22.467], [2.097, 4.509, 21.37], [0.245, 3.669, 18.655], [0.348, 0.67, 20.885], [0.343, 8.644, 21.077], [5.601, 3.072, 22.893], [2.089, 8.322, 22.896], [2.665, 8.169, 14.433], [9.315, 7.33, 17.961], [5.749, 1.908, 19.2], [3.848, 1.922, 22.473], [10.399, 4.793, 17.158], [8.91, 4.475, 19.267], [6.852, 6.871, 17.711], [2.1, 3.072, 22.9], [5.595, 8.32, 22.895], [4.748, 9.6, 16.581], [6.829, 1.814, 16.819], [7.342, 7.172, 22.462], [2.181, 4.163, 19.242], [7.34, 5.918, 20.877], [3.78, 1.404, 12.876], [9.095, 9.76, 21.369], [0.349, 1.921, 22.473], [4.223, 1.744, 17.3], [5.96, 4.46, 14.521], [7.561, 8.354, 18.746], [7.351, 3.393, 21.079], [9.09, 8.322, 22.894], [10.537, 9.649, 17.182], [9.184, 2.041, 18.731], [2.093, 9.76, 21.37], [3.842, 8.643, 21.083], [4.47, 2.052, 14.542], [4.796, 10.19, 12.255], [2.094, 5.88, 22.844], [9.098, 3.072, 22.9], [8.176, 7.424, 15.36], [0.343, 7.174, 22.467], [5.548, 8.343, 14.527], [4.172, 4.256, 17.014], [4.3, 6.918, 18.469], [7.91, 10.07, 14.183], [7.585, 9.628, 17.152], [1.764, 5.651, 15.431], [2.447, 10.725, 16.246], [0.131, 6.104, 13.0]]}, "run_times": ["melt and quench of 2 cells with the learned potential PET-MAD, 64 runs (152 atoms): 1,861 to 4,522 s each on 4 vCPUs (AMD EPYC, Intel Xeon).", "r²SCAN relaxation, 128 runs (152 atoms): 225 to 1,373 s each on 16 vCPUs (AMD EPYC, Intel Xeon).", "HSE06 single point, 4 runs (152 atoms): 377 to 443 s each on 16 vCPUs (AMD EPYC)."]}